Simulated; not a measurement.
{"formula": "Ni3OF5", "space_group": "P1", "property": "magnetic ground state among collinear orders", "method": {"name": "r²SCAN+U (U = 2.4 eV on Ni)", "program": "dft", "known_error": "On oxides and halides with a U in our tests, it told rightly whether a magnet has a net moment or is an antiferromagnet in 158 of 184, missed measured ordered moments by 0.3 μB on average, and gave an order to 10 of 11 that really have none. Its competing phases and elements may have used any of our builds. Put on one zero, their energies agreed within 0.13 meV per atom in nine of ten, but about one magnetic run in fifty ended in another state."}, "notes": ["The moments are spins alone, and a site's is that within a sphere whose radius is about 0.4 of its atom's shortest bond.", "A label such as Ni1 counts that element's sites, in the structure's order.", "In our tests on five chlorides and bromides, the gap in r²SCAN with a U was up to 1.5 eV too narrow. We have tested no fluoride, whose gap may be several eV too narrow."], "caution": "Some of these results are doubtful; see the notes after them.", "values": {"magnetic_order": "antiferromagnetic", "kind_of_order_is_decided_in_this_method": true, "net_moment_μB_per_formula_unit": 0.0, "site_moments_μB": {"Ni1": [1.78, -1.78], "Ni2": [1.78, -1.78], "Ni3": [1.82, -1.82], "Ni4": [1.79, -1.79], "Ni5": [1.75, -1.75], "Ni6": [1.79, -1.79], "O1": [0.81, -0.81], "O2": [0.8, -0.8], "F1": [0.03, -0.03], "F4": [0.1, -0.1], "F6": [0.09, -0.09], "F7": [0.04, -0.04], "F10": [0.03, -0.03]}, "list_of_orders": [{"order": "the ground state's order (spins opposed in none of the Ni1–Ni3 pairs at 2.97 Å, none of the Ni4–Ni6 pairs at 3.09 Å, all of the Ni1–Ni5 pairs at 3.10 Å, all of the Ni2–Ni6 pairs at 3.11 Å, 2/3 of the Ni4–Ni5 pairs at 3.61 Å, half of the Ni1–Ni4 pairs at 3.64 Å, all of the Ni1–Ni6 pairs at 3.67 Å, all of the Ni1–Ni2 pairs at 3.68 Å, none of the Ni1–Ni4 pairs at 3.68 Å and none of the Ni1–Ni6 pairs at 3.71 Å)", "energy_meV_per_magnetic_atom": -14.5}, {"order": "spins opposed in none of the Ni1–Ni3 pairs at 2.97 Å, none of the Ni4–Ni6 pairs at 3.09 Å, none of the Ni1–Ni5 pairs at 3.10 Å, none of the Ni2–Ni6 pairs at 3.11 Å, 1/3 of the Ni4–Ni5 pairs at 3.61 Å, half of the Ni1–Ni4 pairs at 3.64 Å, none of the Ni1–Ni6 pairs at 3.67 Å, all of the Ni1–Ni2 pairs at 3.68 Å, all of the Ni1–Ni4 pairs at 3.68 Å and all of the Ni1–Ni6 pairs at 3.71 Å", "energy_meV_per_magnetic_atom": -14.3}, {"order": "spins opposed in none of the Ni1–Ni3 pairs at 2.97 Å, none of the Ni4–Ni6 pairs at 3.09 Å, none of the Ni1–Ni5 pairs at 3.10 Å, all of the Ni2–Ni6 pairs at 3.11 Å, 1/3 of the Ni4–Ni5 pairs at 3.61 Å, half of the Ni1–Ni4 pairs at 3.64 Å, all of the Ni1–Ni6 pairs at 3.67 Å, all of the Ni1–Ni2 pairs at 3.68 Å, none of the Ni1–Ni4 pairs at 3.68 Å and none of the Ni1–Ni6 pairs at 3.71 Å", "energy_meV_per_magnetic_atom": -13.6}, {"order": "parallel spins", "energy_meV_per_magnetic_atom": 0}, {"order": "spins opposed in all of the Ni1–Ni3 pairs at 2.97 Å, none of the Ni4–Ni6 pairs at 3.09 Å, none of the Ni1–Ni5 pairs at 3.10 Å, none of the Ni2–Ni6 pairs at 3.11 Å, all of the Ni4–Ni5 pairs at 3.61 Å, all of the Ni1–Ni4 pairs at 3.64 Å, all of the Ni1–Ni6 pairs at 3.67 Å, all of the Ni1–Ni2 pairs at 3.68 Å, all of the Ni1–Ni4 pairs at 3.68 Å and all of the Ni1–Ni6 pairs at 3.71 Å", "energy_meV_per_magnetic_atom": 1.5}]}, "structure": {"cell": {"a": 5.559, "b": 5.573, "c": 7.249, "alpha": 72.25, "beta": 72.35, "gamma": 72.38}, "sites": [["Ni", "1a", 0, 0, 0], ["Ni", "1a", 0.0077, 0.9973, 0.5068], ["Ni", "1a", 0.322, 0.3189, 0.6711], ["Ni", "1a", 0.3311, 0.3239, 0.1809], ["Ni", "1a", 0.6679, 0.6579, 0.3393], ["Ni", "1a", 0.6783, 0.641, 0.8384], ["O", "1a", 0.2319, 0.2227, 0.4699], ["O", "1a", 0.9715, 0.3483, 0.8366], ["F", "1a", 0.03, 0.6316, 0.1692], ["F", "1a", 0.0984, 0.0926, 0.2069], ["F", "1a", 0.3039, 0.687, 0.5066], ["F", "1a", 0.3725, 0.9487, 0.8391], ["F", "1a", 0.4303, 0.4182, 0.877], ["F", "1a", 0.5683, 0.5534, 0.138], ["F", "1a", 0.6351, 0.0204, 0.1717], ["F", "1a", 0.6954, 0.2948, 0.5115], ["F", "1a", 0.7719, 0.7624, 0.5389], ["F", "1a", 0.9013, 0.8834, 0.8048]], "relaxed_in": "r²SCAN+U (U = 2.4 eV on Ni)", "starting_structure": "a calculated one from the Alexandria database"}, "ground_state": {"method": "r²SCAN+U", "program": "dft", "energy_above_hull_meV_per_atom": 68}, "notes_on_the_results": {"notes": ["By their coarse meshes of k-points, the list's energies can be several meV off.", "Spins are parallel out to 3.08 Å, and opposed in all of the Ni1–Ni5 pairs at 3.10 Å and in none of the Ni3–Ni5 pairs at 3.11 Å.", "This is the lowest state found from 48 collinear starts. The list's distances and energies, per Ni, are from rougher runs with fewer k-points, on the structure relaxed from parallel spins. With the two compared states relaxed and with the full k-points, this state lies 14.7 meV per Ni below parallel spins. The list leaves out further states, from −13.0 up."]}}